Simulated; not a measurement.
{"what": "The least recoil energy that knocks Ge off a surface, as in sputtering and in the ion step of plasma atomic layer etching", "surface": "bare Ge(111), with adatoms and rest atoms (2×2)", "kick": "It's given to the Ge atom, along the outward normal.", "series": "Other records change the material, its ending, the modifier, its coverage, the kicked atoms or the angle.", "method": "Born–Oppenheimer molecular dynamics in plane-wave PAW DFT, with r²SCAN in VASP, a cutoff of 400 eV and no dipole correction. It has a shifted 2×2 mesh, Gaussian smearing of 0.08 eV, whose free energy it follows, and the PAW files Ge and H.", "search": "The kicked atoms are given one common velocity, and the rest start still, at 0 K. Velocity Verlet moves them on VASP's forces, with no thermostat and a time step that keeps each move under about 0.1 Å. As bonds stretch, the electrons are solved again from spin-polarised starts, and a lower state is taken. A trial near the threshold then goes back to about where that state became the lower. The energy that it still gains is added to the outward motion of the kicked atoms and their ligands. A trial ends once the leading atom has turned back, or has come clear, with whatever it carries, by 2.5 Å more than the covalent radii's sum and at least 4 Å, or by 0.8 Å less once it's over the whole slab and pulled by under 0.2 eV/Å. One that does neither in 1.6 ps or 700 steps, or that nears the slab's next image, counts as not leaving. One that is clear counts as leaving if it has energy to spare. That is its kinetic energy along the normal, less the binding that remains and the numerical drift of the total energy, of which a hot molecule, or one with atoms that weren't kicked, is charged only its rise's share. The binding comes from the slab and the fragment calculated apart, each neutral and as it stands. Kicks are tried until one that takes it off and one that doesn't lie within 6%. That assumes that a stronger kick never does less, which can fail where the atom runs into others or can take them with it. Where that seemed likely, a weaker kick was tried too.", "limits": "This is one site and one direction, and counts only the first flight. What leaves is taken to be neutral, and the electrons stay in their lowest state that was found. Their total spin is free to change, which a real flight may be too quick for, and would then cost more. There are no vibrations, which would spread the threshold, and no spin–orbit coupling, which would lower it for a heavy open-shell atom. It isn't the ion energy at which sputtering begins, since an ion passes on only part of its energy, and that has to be turned outwards.", "check_against_measurements": "Three thresholds in r²SCAN were checked against electron-beam damage. A threshold's largest part is the energy to free an atom, which was checked by 24 elements' cohesive energies, without zero-point or spin–orbit terms. In r²SCAN those are a mean of 0.36 eV (6%) off, and the differences between elements 0.51 eV (25%), of which 94% have the right sign. The three thresholds meet the marks that were set beforehand, but those differences miss theirs, of 20%, so a comparison between elemental solids is rough. Ge's own cohesive energy is 3.89 eV, 0.8% over its sublimation enthalpy at 298 K (CODATA, 1989).", "slab": "Ge₇₅H₁₂, over 166 Å². The slab was cut from the bulk crystal, with 3 bilayers, adatoms on T4 sites and an H-capped back. The lowest bilayer and its H are held. The (2×2) pattern is a model of the real face's larger c(2×8) reconstruction. Its lattice is r²SCAN+rVV10's, from our DFT code. Its free atoms were relaxed in r²SCAN in VASP, to a largest force of 0.03 eV/Å.", "threshold_in_r²SCAN": {"eV": 5.69, "between_eV": [5.629, 5.939], "found": "where the spare energy vanishes, by interpolation", "the_Ge_leaves_just_above_it_as": "Ge", "ratio_to_the_frozen_removal_energy": 1.16}, "the_kicked_atoms": {"about": "In r²SCAN, before the kick. Bonds are judged by distance, up to 1.25 times the covalent radii's sum, but none is counted between a compound's cations, and only one for an H on a non-metal.", "kicked_mass_Da": 72.6, "depth_of_the_Ge_under_the_highest_atom_Å": 0.0, "bonds_to_the_rest_Å": {"Ge–Ge": [2.6, 2.63, 2.64, 2.64]}, "the_slab's_gap_on_these_k_points_eV": 0.58}, "frozen_removal_energy": {"about": "The energy to take the kicked atoms far away with every atom frozen, theirs and the slab's, as single points on the r²SCAN structure. The slab and the free atoms are each neutral, and each the lowest that a few starting spins led to. The other methods start from r²SCAN's electronic states, and only rVV10 has long-range dispersion. Nothing relaxes, so it's more than a desorption energy.", "eV": {"r²SCAN": 4.91, "r²SCAN+rVV10": 5.07, "PBEsol": 5.32, "RPBE": 4.4, "HSE06": 4.98}, "the_methods": "agree that it costs energy", "spread_eV": 0.93, "spread_%_of_r²SCAN's": 18.8, "moments_in_r²SCAN_μB": {"free Ge": 2, "the slab that is left": 2.64}, "note": "A level of the slab's is partly filled, by the smearing or at only some k-points, so its moment isn't an isolated vacancy's."}, "trials_in_r²SCAN": [{"kick_eV": 5.629, "outcome": "Ge comes clear, but would fall back", "after_fs": 233, "steps_calculated": 55, "highest_rise_Å": 3.44, "kinetic_energy_along_the_normal_eV": 0.05, "binding_that_remains_eV": 0.16, "spare_eV": -0.09, "gained_by_changes_of_spin_state_eV": 0.02, "drift_of_the_total_energy_%_of_the_kick": -0.2}, {"kick_eV": 5.939, "outcome": "Ge leaves", "after_fs": 153, "steps_calculated": 43, "highest_rise_Å": 3.32, "kinetic_energy_along_the_normal_eV": 0.57, "binding_that_remains_eV": 0.18, "spare_eV": 0.41, "gained_by_changes_of_spin_state_eV": 0.06, "drift_of_the_total_energy_%_of_the_kick": -0.4}, {"kick_eV": 7.18, "outcome": "Ge leaves", "after_fs": 107, "steps_calculated": 45, "highest_rise_Å": 3.25, "kinetic_energy_along_the_normal_eV": 1.96, "binding_that_remains_eV": 0.17, "spare_eV": 1.9, "gained_by_changes_of_spin_state_eV": 0.03, "drift_of_the_total_energy_%_of_the_kick": -1.6}], "the_slowest_flight_that_left": {"about": "In r²SCAN, after the kick of 5.939 eV. The rise, the kinetic energy and the pull are along the normal, for the centre of mass of the kicked atoms with any ligands that hung on them, less any that have broken away. Their moment is that within the PAW spheres, which hold only part of it.", "columns": ["fs", "rise_Å", "kinetic_energy_eV", "the_cell's_potential_energy_eV", "pull_back_eV_per_Å", "moment_μB"], "rows": [[14.58, 0.56, 5.02, 0.9, 2.6, 0.0], [27.55, 1.01, 3.84, 2.01, 2.68, 0.14], [46.01, 1.54, 2.5, 3.2, 2.16, 0.51], [69.19, 2.07, 1.54, 4.0, 1.48, 0.66], [93.47, 2.51, 0.99, 4.39, 1.04, 0.7], [128.84, 3.01, 0.67, 4.66, 0.4, 0.72]], "hardest_pull_eV_per_Å": 2.82, "at_a_rise_of_Å": 0.83, "as_Ge_comes_clear": {"angle_from_the_normal_deg": 1, "kinetic_energy_of_its_sideways_motion_eV": 0.0, "kinetic_energy_of_the_slab_eV": 0.59, "largest_move_of_an_atom_of_the_slab_Å": 0.71}}, "least_energy_of_a_particle_that_could_give_the_kick": {"about": "By the kinematics of one elastic head-on collision, from the r²SCAN threshold. They hold only for one direct hit from behind the atom, as by an electron that has crossed a thin foil, and aren't thresholds for a plasma's ions.", "an_ion_eV": {"He": 28.7, "Ne": 8.36, "Ar": 6.21, "Kr": 5.72, "Xe": 6.2}, "an_electron_keV": 162.0}, "tests_of_the_method": {"The frozen removal energy in r²SCAN on a Γ-centred 3×3 mesh": {"eV": 4.87, "difference_eV": -0.05, "difference_%": -0.9}}, "structure": {"about": "In Å, with atoms counted from 0.", "cell": [[13.856, 0.0, 0.0], [-6.928, 12.0, 0.0], [0.0, 0.0, 24.2]], "symbols": ["Ge", "Ge", "Ge", "Ge", "Ge", "Ge", "Ge", "Ge", "Ge", "Ge", "Ge", "Ge", "Ge", "Ge", "Ge", "Ge", "Ge", "Ge", "Ge", "Ge", "Ge", "Ge", "Ge", "Ge", "Ge", "Ge", "Ge", "Ge", "Ge", "Ge", "Ge", "Ge", "Ge", "Ge", "Ge", "Ge", "Ge", "Ge", "Ge", "Ge", "Ge", "Ge", "Ge", "Ge", "Ge", "Ge", "Ge", "Ge", "Ge", "Ge", "Ge", "Ge", "Ge", "Ge", "Ge", "Ge", "Ge", "Ge", "Ge", "Ge", "Ge", "Ge", "Ge", "Ge", "Ge", "Ge", "Ge", "Ge", "Ge", "Ge", "Ge", "Ge", "Ge", "Ge", "Ge", "H", "H", "H", "H", "H", "H", "H", "H", "H", "H", "H", "H"], "positions": [[0.0, 4.0, 3.544], [0.0, 8.0, 3.544], [-3.464, 10.0, 3.544], [3.464, 2.0, 3.544], [3.464, 6.0, 3.544], [6.928, 0.0, 3.544], [6.928, 4.0, 3.544], [6.928, 8.0, 3.544], [3.464, 10.0, 3.544], [10.392, 2.0, 3.544], [-3.464, 6.0, 3.544], [0.0, 0.0, 3.544], [1.155, 2.0, 4.36], [1.155, 6.0, 4.36], [-2.309, 8.0, 4.36], [4.619, 0.0, 4.36], [4.619, 4.0, 4.36], [1.155, 10.0, 4.36], [8.083, 2.0, 4.36], [8.083, 6.0, 4.36], [4.619, 8.0, 4.36], [11.547, 0.0, 4.36], [-2.309, 4.0, 4.36], [-5.773, 10.0, 4.36], [1.119, 2.073, 6.803], [1.117, 5.933, 6.803], [-2.305, 8.006, 6.845], [4.701, 0.006, 6.803], [4.622, 4.007, 6.844], [1.119, 10.073, 6.803], [8.044, 1.933, 6.803], [8.046, 6.075, 6.803], [4.7, 8.005, 6.803], [11.55, 0.006, 6.844], [-2.227, 4.006, 6.803], [8.044, 9.934, 6.803], [2.312, 0.001, 7.257], [2.331, 4.003, 7.745], [-1.161, 6.02, 7.745], [-1.16, 9.99, 7.745], [5.766, 2.021, 7.745], [2.31, 8.002, 7.257], [9.259, 0.003, 7.744], [9.237, 4.001, 7.254], [5.767, 5.991, 7.744], [5.765, 10.019, 7.745], [12.696, 1.989, 7.744], [-4.598, 8.005, 7.745], [2.32, 0.02, 9.651], [2.15, 4.013, 10.256], [-1.061, 5.868, 10.257], [-1.064, 10.156, 10.258], [5.868, 1.867, 10.256], [2.321, 8.02, 9.651], [9.076, 0.015, 10.256], [9.249, 4.02, 9.648], [5.86, 6.153, 10.255], [5.863, 9.867, 10.256], [-1.066, 2.153, 10.255], [9.075, 8.014, 10.256], [-3.509, 10.1, 10.8], [3.423, 1.925, 10.804], [0.006, 4.008, 11.514], [0.109, 8.011, 10.801], [6.934, 0.01, 11.516], [3.416, 6.101, 10.803], [3.418, 9.926, 10.806], [10.345, 2.101, 10.798], [7.038, 4.011, 10.799], [6.93, 8.008, 11.514], [0.11, 0.009, 10.802], [10.349, 5.925, 10.805], [2.317, 0.008, 12.246], [2.313, 8.01, 12.247], [9.242, 4.01, 12.243], [0.006, 4.01, 2.0], [0.022, 8.011, 2.003], [-3.465, 10.024, 2.003], [3.463, 1.998, 2.003], [3.463, 6.024, 2.003], [6.934, 0.01, 2.0], [6.95, 4.011, 2.003], [6.934, 8.01, 2.0], [3.463, 9.998, 2.003], [10.391, 2.024, 2.003], [10.391, 5.998, 2.003], [0.022, 0.011, 2.003]], "held_atoms": [0, 1, 2, 3, 4, 5, 6, 7, 8, 9, 10, 11, 12, 13, 14, 15, 16, 17, 18, 19, 20, 21, 22, 23, 75, 76, 77, 78, 79, 80, 81, 82, 83, 84, 85, 86], "kicked_atoms": [72], "direction_of_the_kick": [0, 0, 1], "moves_of_over_0.2_Å_by_the_end_of_the_trial_at_5.939_eV": {"Ge 36": [0.0, 0.01, 0.59], "Ge 48": [-0.01, -0.02, 0.71], "Ge 60": [0.08, -0.15, 0.47], "Ge 61": [0.08, 0.14, 0.41], "Ge 70": [-0.17, 0.0, 0.46], "Ge 72": [0.0, -0.01, 3.32]}}, "run_times": ["r²SCAN relaxation in VASP (87 atoms): 826 s on 32 vCPUs (AMD EPYC).", "single point in VASP (r²SCAN), 7 runs (86 to 87 atoms): 112 to 1,007 s each on 32 vCPUs (AMD EPYC, Intel Xeon).", "single points of a free atom or molecule in VASP, in several spin states (r²SCAN) (1 atoms): 32 s on 16 vCPUs (AMD EPYC).", "a leg of a r²SCAN trajectory in VASP, 9 runs (87 atoms): 1,906 to 5,879 s each on 32 vCPUs (AMD EPYC, Intel Xeon).", "single points in VASP (r²SCAN, r²SCAN+rVV10, PBEsol, RPBE), 2 runs (86 to 87 atoms): 315 to 850 s each on 32 vCPUs (AMD EPYC, Intel Xeon).", "single points of a free atom or molecule in VASP, in several spin states (r²SCAN, r²SCAN+rVV10, PBEsol, RPBE) (1 atoms): 58 s on 16 vCPUs (Intel Xeon).", "r²SCAN single point in VASP, with Bader's charges by critic2 (87 atoms): 189 s on 32 vCPUs (AMD EPYC).", "single points in VASP (r²SCAN, HSE06), 2 runs (86 to 87 atoms): 2,100 to 3,876 s each on 32 vCPUs (AMD EPYC).", "single points of a free atom or molecule in VASP, in several spin states (r²SCAN, HSE06) (1 atoms): 72 s on 16 vCPUs (AMD EPYC)."]}